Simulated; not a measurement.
{"series": "surface segregation, as its sublattice changes (dopant: Si; crystal: GaAs; face: (001)-c(4×4)β; cover: none)", "what_changes": "its sublattice", "about": "These values are gathered from the members' own records, and the series may have further members that aren't given here. A pair of members is compared in the methods that have both. The methods disagree on it if two put it in opposite orders, each by more than any stated margin, and it's otherwise too close to tell if one is within that margin. Signs are counted likewise. A percentage is null where the mean size is within the margin. Agreement between methods doesn't show that they're right.", "quantities": [{"quantity": "the segregation energy from a deep layer to the lowest site in the outermost layer of the atoms that it replaces, with any cover left in place, in eV", "methods_and_checks": ["Plane-wave PAW DFT on slabs in the DFT code, with no zero-point terms. The structures were relaxed with r²SCAN+rVV10, and any other method is a single point on those. This sort of step missed our check against measurements. Against 6 measured segregation enthalpies on Si(001) and Ge(001), r²SCAN+rVV10 was off by 0.29 eV on average (53% of their mean size), and too low in 4. On the same structures the error was 0.30 eV (53%) in HSE06-D3(BJ), 0.26 eV (47%) in rev-vdW-DF2, 0.28 eV (51%) in RPBE. Of 9 differences over 0.3 eV between those cases, r²SCAN+rVV10 had the right sign in 8, and was off by 0.39 eV (72%) on average. The references are all one laboratory's, from growth that may not have reached equilibrium, and no compound was checked. RPBE has no dispersion term, so can put a state that dispersion binds, as it does a large adsorbed molecule, far too high. The methods' agreement is therefore also counted without it. "], "members": [{"member": "anion sites", "note": "The program warned of one of its states in HSE06-D3(BJ).", "r²SCAN+rVV10": -0.85, "HSE06-D3(BJ)": -1.24, "rev-vdW-DF2": -0.41, "RPBE": -0.42}, {"member": "cation sites", "note": "The program warned of one of its states in HSE06-D3(BJ).", "r²SCAN+rVV10": -0.82, "HSE06-D3(BJ)": -0.91, "rev-vdW-DF2": -0.67, "RPBE": -0.69}], "agreement": {"margin": 0.03, "all methods but RPBE": {"on_each_member's_sign": {"agree": 2, "disagree": 0}, "on_each_pair's_order": {"agree": 0, "disagree": 1}}, "all methods": {"on_each_member's_sign": {"agree": 2, "disagree": 0}, "on_each_pair's_order": {"agree": 0, "disagree": 1}}, "HSE06-D3(BJ) against r²SCAN+rVV10": {"on_each_member's_sign": {"agree": 2, "disagree": 0}, "on_each_pair's_order": {"agree": 0, "disagree": 0, "too_close_to_tell": 1}, "mean_difference": -0.24, "mean_absolute_difference_as_percent_of_the_mean_size": 28.7, "mean_absolute_difference_in_changes_between_members_as_percent_of_their_mean_size": 1000.0}, "rev-vdW-DF2 against r²SCAN+rVV10": {"on_each_member's_sign": {"agree": 2, "disagree": 0}, "on_each_pair's_order": {"agree": 0, "disagree": 0, "too_close_to_tell": 1}, "mean_difference": 0.295, "mean_absolute_difference_as_percent_of_the_mean_size": 35.3, "mean_absolute_difference_in_changes_between_members_as_percent_of_their_mean_size": 966.7}, "RPBE against r²SCAN+rVV10": {"on_each_member's_sign": {"agree": 2, "disagree": 0}, "on_each_pair's_order": {"agree": 0, "disagree": 0, "too_close_to_tell": 1}, "mean_difference": 0.28, "mean_absolute_difference_as_percent_of_the_mean_size": 33.5, "mean_absolute_difference_in_changes_between_members_as_percent_of_their_mean_size": 1000.0}}}, {"quantity": "the segregation energy from a deep layer to the lowest site in the second outermost layer of the atoms that it replaces, with any cover left in place, in eV", "methods_and_checks": ["Plane-wave PAW DFT on slabs in the DFT code, with no zero-point terms. The structures were relaxed with r²SCAN+rVV10, and any other method is a single point on those. This sort of step missed our check against measurements. Against 6 measured segregation enthalpies on Si(001) and Ge(001), r²SCAN+rVV10 was off by 0.29 eV on average (53% of their mean size), and too low in 4. On the same structures the error was 0.30 eV (53%) in HSE06-D3(BJ), 0.26 eV (47%) in rev-vdW-DF2, 0.28 eV (51%) in RPBE. Of 9 differences over 0.3 eV between those cases, r²SCAN+rVV10 had the right sign in 8, and was off by 0.39 eV (72%) on average. The references are all one laboratory's, from growth that may not have reached equilibrium, and no compound was checked. RPBE has no dispersion term, so can put a state that dispersion binds, as it does a large adsorbed molecule, far too high. The methods' agreement is therefore also counted without it. "], "members": [{"member": "anion sites", "note": "The program warned of one of its states in HSE06-D3(BJ).", "r²SCAN+rVV10": -0.72, "HSE06-D3(BJ)": -0.92, "rev-vdW-DF2": -0.41, "RPBE": -0.39}, {"member": "cation sites", "note": "The program warned of one of its states in HSE06-D3(BJ).", "r²SCAN+rVV10": -0.32, "HSE06-D3(BJ)": -0.37, "rev-vdW-DF2": -0.26, "RPBE": -0.26}], "agreement": {"margin": 0.03, "all methods but RPBE": {"on_each_member's_sign": {"agree": 2, "disagree": 0}, "on_each_pair's_order": {"agree": 1, "disagree": 0}}, "all methods": {"on_each_member's_sign": {"agree": 2, "disagree": 0}, "on_each_pair's_order": {"agree": 1, "disagree": 0}}, "HSE06-D3(BJ) against r²SCAN+rVV10": {"on_each_member's_sign": {"agree": 2, "disagree": 0}, "on_each_pair's_order": {"agree": 1, "disagree": 0}, "mean_difference": -0.125, "mean_absolute_difference_as_percent_of_the_mean_size": 24.0, "mean_absolute_difference_in_changes_between_members_as_percent_of_their_mean_size": 37.5}, "rev-vdW-DF2 against r²SCAN+rVV10": {"on_each_member's_sign": {"agree": 2, "disagree": 0}, "on_each_pair's_order": {"agree": 1, "disagree": 0}, "mean_difference": 0.185, "mean_absolute_difference_as_percent_of_the_mean_size": 35.6, "mean_absolute_difference_in_changes_between_members_as_percent_of_their_mean_size": 62.5}, "RPBE against r²SCAN+rVV10": {"on_each_member's_sign": {"agree": 2, "disagree": 0}, "on_each_pair's_order": {"agree": 1, "disagree": 0}, "mean_difference": 0.195, "mean_absolute_difference_as_percent_of_the_mean_size": 37.5, "mean_absolute_difference_in_changes_between_members_as_percent_of_their_mean_size": 67.5}}}]}